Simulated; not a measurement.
{"formula": "Nd3Te4", "space_group": "I-43d", "property": "relaxed structure and ground state", "method": {"name": "rev-vdW-DF2", "program": "VASP 6.6.1", "in_general": "The crystal is relaxed with density functional theory in VASP, a plane-wave PAW code, using rev-vdW-DF2, a nonlocal van der Waals functional, with spin. DFT starts from a learned potential's guess (PET-MAD or PET-OMat) where that lies near the starting structure, and from the starting structure too where the guess goes far. A few collinear magnetic orders are tried wherever a moment survives, and the relaxation keeps the starting symmetry unless such an order lowers it. All this is at 0 K, for perfectly ordered crystals, without zero-point energy, spin–orbit coupling or a Hubbard U. VASP gives the energies, forces and stresses, and our own optimiser moves the atoms and the cell, with the stress corrected for the finite cutoff.", "caveats": ["Holding 4f in the core can leave false steps in formation energy against La and Lu, which keep it in the valence. We haven't measured them in rev-vdW-DF2. A frozen 4f shell overstates the lanthanides' contraction. In our r²SCAN tests against measured cells, insulators' volumes were typically 2% too large with Pr or Nd and 1 to 2% too small with Dy to Tm, against 0.5% too large with Y, La or Lu.", "Our PAW files hold the 4f electrons of Nd in the core, as those of a trivalent ion, so its 4f moments and levels are left out unless a method treats that shell by name."]}, "notes": ["Nd is calculated as trivalent, with its 4f electrons held in the core, so their moment and levels are left out.", "Holding 4f in the core can leave false steps in formation energy against La and Lu, which keep it in the valence. We haven't measured them in rev-vdW-DF2. A frozen 4f shell overstates the lanthanides' contraction. In our r²SCAN tests against measured cells, insulators' volumes were typically 2% too large with Pr or Nd and 1 to 2% too small with Dy to Tm, against 0.5% too large with Y, La or Lu."], "values": {"volume_Å3_per_atom": 30.42, "density_g_per_cm3": 7.35, "formation_energy_eV_per_atom": -1.47, "band_gap_eV": 0.0, "magnetic_order_without_4f_moments": "none"}, "structure": {"cell": {"a": 9.48}, "sites": [["Nd", "12a", 0.375, 0, 0.25], ["Te", "16c", 0.075, 0.075, 0.075]], "relaxed_in": "rev-vdW-DF2", "starting_structure": "a measured one from the Crystallography Open Database", "before_relaxation": {"space_group": "I-43d", "cell": {"a": 9.43}, "sites": [["Nd", "12a", 0.375, 0, 0.25], ["Te", "16c", 0.083, 0.083, 0.083]]}}, "measured": ["Measured at an unlisted temperature: a = 9.430 Å (Inorganic Materials (USSR) 2, 1506, 1966; COD 1539507). The relaxed volume is 1.6% larger. In the measured cell, the relaxed fractional coordinates put every atom within 0.14 Å of its measured place."], "notes_on_the_results": {"notes": ["Relaxed Nd₃Te₄: space group I-43d, 14 atoms in the primitive cell, 30.42 Å³ per atom, 7.35 g/cm³", "Neighbours: Nd has 8 Te (4 at 3.20 and 4 at 3.37 Å). Te has 6 Nd (3 at 3.20 and 3 at 3.37 Å).", "Formation energy: −1.470 eV per atom, from double hcp Nd (space group P6_3/mmc) and trigonal Te (space group P3_121).", "Magnetism: no moments. No lower state came from starting with parallel spins. Nd's 4f moment is left out, since its 4f electrons are held in the core.", "Band gap (rev-vdW-DF2): none, so it is a metal. The density of states at the Fermi level, averaged over about 0.1 eV, is 0.73 per eV per atom."]}, "run_times": {"this_calculation": ["VASP, rev-vdW-DF2 single point, 4 runs (14 atoms): from 43 s (4×4×4 k-mesh, light settings) to 88 s (4×4×4 k-mesh, spin-polarised, light settings) on 16 vCPUs, summing to 4.0 min.", "The learned potential PET-OMat, finite-difference Hessian to precondition DFT's relaxation (14 atoms): 7 s on 4 vCPUs (Intel Xeon).", "VASP, rev-vdW-DF2 relaxation (14 atoms, 4×4×4 k-mesh, 3 steps): 2.7 min on 16 vCPUs (Intel Xeon).", "VASP, rev-vdW-DF2 single point with band energies (14 atoms, 5×5×5 k-mesh, bands at 32 k-points): 2.5 min on 16 vCPUs (AMD EPYC).", "Together these used 2.5 vCPU-hours."]}}